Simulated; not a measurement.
{"step": "MoI3* → MoI2* + I*", "face": "Mo(110)", "about": "Part of a network of reactions for the thermal atomic layer deposition of Mo on itself. The slab was cut from the crystal at rev-vdW-DF2's lattice (a = 3.149 Å), and is 6.7 Å thick, with its lowest 50% of atoms held. In rev-vdW-DF2's tests of this slab with Cl, CO and an adatom, a finer k-mesh than the energies' moved an energy of adsorption by up to 0.03 eV (1.5%), a wider cell (where the site was the same) by 0.02 eV (0.8%), and more held layers by 0.02 eV (0.9%), where the percentages are of those energies' mean size. ", "method": "Plane-wave PAW DFT in our DFT code. rev-vdW-DF2 made the structures and vibrations, from starts that learned potentials proposed, and r²SCAN+rVV10, optB88-vdW and RPBE are single points on those structures. optB88-vdW is close kin to rev-vdW-DF2, so their agreement shows little, and RPBE has no dispersion, so it binds large fragments too weakly. A star marks what is adsorbed. Each fragment is alone in its cell on a clean face, where a film that grows is crowded and rough. Energies are electronic, with no zero-point energy unless they say so. The slab is Mo64, with its lowest 32 atoms held, in a cell of 1.12 nm² by 25 Å, with a dipole correction. Its k-mesh is 2×2 shifted for structures and 3×3 for energies, which are extrapolated from a Gaussian smearing of 0.2 eV. Each energy had a search for lower electronic states. rev-vdW-DF2's also tested for a magnet, and the other methods have spin only where it found one. Wavenumbers are with the slab held still, so by the reduced mass the stretch of a bond to one of its atoms is too low, by up to about half where that atom is much the lighter. Reactants and products are each at their lowest found, and apart, from runs that aren't among those timed here. Atoms count as bonded within 1.22 times the sum of their covalent radii plus 0.1 Å, and hollows of different stacking aren't told apart.", "search": "The learned potential PET-MAD began 18 scans and 40 guesses with the bonds half made, and refined the lowest, which it also tried at 24 other places. Another learned potential climbed from 32 copies of the lowest tops. DFT tried 1 of the lowest paths, and a lower one may exist. Moves between sites and conformers are taken to be faster than the step. One calculator jumped between all these structures, which is the likely cause of any warning on its trajectory's energy.", "known_errors": ["Against 15 barriers of small molecules on Ru, Rh, Ir and NiAl, derived from measurements (three are those of functionals that match molecular beams, one of them RPBE), the mean absolute error was 0.41 eV (46% of the mean size) in rev-vdW-DF2, 0.50 (55%) in r²SCAN+rVV10, 0.35 (39%) in optB88-vdW and 0.16 (18%) in RPBE. On average rev-vdW-DF2 put the 7 from the gas 0.56 eV (77%) too low, the 5 splittings on the surface 0.29 eV (31%) too low and the 3 recombinations 0.28 eV (22%) too high. In rev-vdW-DF2, 29 differences between them of over 0.2 eV (0.87 on average) were 58% off, and 86% had the right sign. So rev-vdW-DF2 missed our pass mark (0.2 eV and 25%, with differences under 50% off and 85% right in sign). RPBE met it. Trends between faces are barely tested. No measured case had a halogen, a precursor or a large ligand, or was on Mo or a silicide.", "In all 26 whole reactions that were checked against tabulated enthalpies (of metal halides, carbonyls and RuO₄), all four methods put the way from the gaseous precursor to the film too far uphill, by a mean 1.6 to 1.9 eV a molecule (47% to 57% of the mean size). Their spread doesn't show this error, and how it's shared among the steps is unknown.", "A random 162 steps were searched again on PET-MAD alone, about three times as hard and from another seed. In rev-vdW-DF2 its top was over 0.1 eV lower (about 14% of a typical barrier) in 24, and that much higher in 11. Only 10 of the lower ones were converged saddles that lead to the products, and those were at most 0.5 eV lower.", "As a test of the program alone, VASP made r²SCAN+rVV10 single points on the same structures for 1099 steps of smaller fragments without spin. Its barriers differed from our DFT code's by a mean 0.004 eV (0.6% of their mean size), and by at most 0.03."], "top_above_the_reactants_eV": {"rev-vdW-DF2": 0.14, "r²SCAN+rVV10": 0.17, "optB88-vdW": 0.13, "RPBE": 0.14, "range": "0.04 eV, 28% of their mean size (0.04 eV without RPBE)"}, "reaction_energy_eV": {"rev-vdW-DF2": -0.34, "r²SCAN+rVV10": -0.31, "optB88-vdW": -0.36, "RPBE": -0.42, "range": "0.11 eV, 31% of their mean size (0.05 eV without RPBE)", "signs": "agree"}, "rates": {"about": "By transition-state theory, at kT/h over the highest in free energy of the top and the two sides, with no tunnelling, diffusion or count of equivalent paths. Where two fragments meet, a constant is per site, and is to be multiplied by both coverages. The adsorbate's atoms vibrate harmonically on a rigid slab, with imaginary modes and those under 50 cm⁻¹ raised to that, which understates the entropy of what is loosely bound.", "°C": [200, 300, 400], "forward": {"rev-vdW-DF2_zero_point_change_to_the_top_eV": -0.01, "rev-vdW-DF2_prefactor_over_the_top_at_300_°C_per_s": "3.4e+12", "log10_rate_constant_per_s": {"rev-vdW-DF2": [11.1, 11.4, 11.5], "r²SCAN+rVV10": [10.8, 11.1, 11.3], "optB88-vdW": [11.3, 11.5, 11.7], "RPBE": [11.1, 11.3, 11.5], "range": [0.5, 0.4, 0.4], "range_without_RPBE": [0.5, 0.4, 0.4]}}, "backward": {"rev-vdW-DF2_zero_point_change_to_the_top_eV": -0.01, "rev-vdW-DF2_prefactor_over_the_top_at_300_°C_per_s": "2.4e+12", "log10_rate_constant_per_s": {"rev-vdW-DF2": [7.3, 8.2, 8.8], "r²SCAN+rVV10": [7.3, 8.2, 8.8], "optB88-vdW": [7.3, 8.2, 8.8], "RPBE": [6.5, 7.5, 8.2], "range": [0.8, 0.7, 0.6], "range_without_RPBE": [0.0, 0.0, 0.0]}}}, "in_rev-vdW-DF2": {"apart": {"MoI3*": "Mo to 4 Mo; I to 3 Mo (×3)", "MoI2*": "Mo to 4 Mo; I to 3 Mo (×2)", "I*": "I to 3 Mo"}, "along_the_path": {"before": {"eV_against_the_top_on_the_structures_mesh": -0.12, "parting_Mo1–I4_Å": 3.44, "bonded": "Mo to 4 Mo; I to 3 Mo (×3)"}, "top": {"eV_against_the_top_on_the_structures_mesh": 0.0, "parting_Mo1–I4_Å": 3.53, "bonded": "Mo to 4 Mo; I to 4 Mo; I to 3 Mo (×2)"}, "after": {"eV_against_the_top_on_the_structures_mesh": -0.16, "parting_Mo1–I4_Å": 3.64, "bonded": "Mo to 4 Mo; I to 3 Mo (×3)"}}, "at_the_top": {"bonds_to_the_slab_Å": {"Mo1–Mo(s)": [2.4, 2.45, 2.65, 3.06], "I2–Mo(s)": [2.85, 2.87, 3.19, 3.32], "I3–Mo(s)": [2.9, 2.9, 2.99], "I4–Mo(s)": [2.8, 2.85, 3.07]}, "own_bonds_Å": {"Mo1–I2": 3.11, "Mo1–I3": 3.07}, "bader_charge_e": -1.1, "bader_charges_e": {"Mo1": 0.13, "I2": -0.41, "I3": -0.42, "I4": -0.41}, "work_function_eV": {"clean": 4.84, "with_it": 4.15}, "d_band_centre_of_the_bonded_atoms_when_clean_eV": -0.21, "largest_move_of_a_slab_atom_Å": 0.12, "wavenumbers_cm-1": "51i 35 49 59 68 70 75 105 108 114 127 199", "structure_Å": "Mo1 0.00 0.00 1.83; I2 1.15 -2.84 2.40; I3 -1.32 2.70 2.47; I4 2.79 2.09 2.39; Mo(s) 1.98 -1.48 0.02; Mo(s) 1.12 1.09 0.02; Mo(s) -0.80 -1.50 0.06; Mo(s) -1.70 1.07 0.10; Mo(s) 2.93 -4.07 0.06; Mo(s) 0.15 -4.08 0.04; Mo(s) 0.11 3.69 0.04; Mo(s) -2.62 3.65 0.06; Mo(s) 3.90 1.04 0.04; Mo(s) 2.83 3.68 0.02"}}, "doubts": ["Some of these results are doubtful; see the notes after them."], "notes_on_the_results": {"doubts": ["MoI3* is 0.79 eV higher in rev-vdW-DF2 in the lowest pose found with no bond past the usual limit."]}, "run_times": ["a search for a fragment's poses with the learned potential PET-MAD (68 atoms): 380 s on 16 vCPUs (AMD EPYC).", "a search for a step's saddles with the learned potential PET-MAD (68 atoms): 477 s on 16 vCPUs (AMD EPYC).", "rev-vdW-DF2 search for a saddle and its ends in our DFT code, with the learned potential PET-MAD choosing the steps, 3 runs (68 atoms): 455 to 2,002 s each on 16 vCPUs (AMD EPYC).", "rev-vdW-DF2 relaxation of a slab in our DFT code (64 atoms): 29 s on 16 vCPUs (AMD EPYC).", "rev-vdW-DF2 single point on a slab in our DFT code, with a search for lower electronic states, 3 runs (64 to 68 atoms): 20 to 538 s each on 16 vCPUs (AMD EPYC).", "r²SCAN+rVV10 single point on a slab in our DFT code, with a search for lower electronic states, 2 runs (64 to 68 atoms): 166 to 226 s each on 16 vCPUs (AMD EPYC).", "optB88-vdW single point on a slab in our DFT code, with a search for lower electronic states, 2 runs (64 to 68 atoms): 41 to 78 s each on 16 vCPUs (AMD EPYC).", "RPBE single point on a slab in our DFT code, with a search for lower electronic states, 2 runs (64 to 68 atoms): 45 to 64 s each on 16 vCPUs (AMD EPYC).", "searches for saddles and their ends with a learned potential, and not DFT (68 atoms): 11 s on one shared H100.", "rev-vdW-DF2 force constants of an adsorbate by finite differences in our DFT code (68 atoms): 443 s on 16 vCPUs (AMD EPYC)."]}